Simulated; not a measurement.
{"material": "amorphous Fe₅₁Ge₄₉", "nominal_atomic_percent": {"Fe": 51.0, "Ge": 49.0}, "how_its_cells_were_made": "The learned potential PET-OMat-S 1.0 cooled 4 melts of about 100 atoms (starting temperature 1100 K) at 8.5 to 9 K/ps, with its pressure corrected to DFT's, to 45% of their starting temperature, and then to 300 K in a few ps. VASP, in r²SCAN at one k-point, with collinear spin from a ferromagnetic start, then relaxed each glass's atoms and volume at 0 K. So fast a quench leaves more disorder than a real glass has, and the composition may really crystallise or unmix.", "cell": "Number 4 of 4. One cell's values scatter about the glass's.", "atoms_in_the_cell": {"Fe": 51, "Ge": 49}, "structure": {"method": "A learned potential's quench, relaxed in r²SCAN by VASP.", "cubic_cell_side_angstrom": 11.292, "positions_angstrom": {"Fe": [[10.19, 5.62, 6.76], [7.29, 2.49, 1.4], [0.87, 4.33, 6.33], [0.61, 8.36, 3.04], [6.01, 1.26, 3.51], [7.02, 10.19, 3.48], [0.67, 10.14, 1.34], [8.97, 0.79, 6.76], [1.02, 2.41, 7.94], [8.18, 8.75, 8.58], [2.41, 10.61, 2.95], [10.36, 7.91, 7.76], [6.19, 0.75, 10.48], [4.4, 5.53, 3.2], [5.99, 5.89, 10.4], [2.52, 0.32, 7.36], [9.7, 11.08, 1.95], [8.51, 5.49, 9.43], [0.95, 1.41, 2.44], [1.9, 8.91, 5.05], [9.41, 4.65, 2.18], [1.92, 3.6, 3.42], [9.44, 9.41, 3.91], [5.14, 3.79, 6.75], [6.17, 9.74, 9.47], [1.55, 5.97, 10.92], [9.27, 3.52, 10.95], [9.45, 7.06, 3.09], [1.53, 6.89, 6.47], [4.74, 0.47, 1.57], [0.41, 3.78, 1.48], [2.75, 7.3, 8.63], [8.29, 10.02, 10.82], [8.33, 2.94, 3.71], [10.24, 1.45, 9.04], [4.09, 7.88, 10.65], [7.98, 4.42, 6.67], [10.48, 4.13, 8.78], [4.25, 3.45, 4.57], [6.72, 3.21, 10.45], [6.44, 8.62, 6.77], [10.25, 10.2, 8.59], [7.16, 5.97, 3.05], [0.97, 8.47, 9.81], [1.2, 0.16, 9.43], [1.97, 4.36, 9.01], [4.72, 1.35, 6.2], [0.17, 5.48, 4.27], [2.43, 2.54, 0.69], [8.58, 1.22, 10.97], [8.25, 2.77, 8.6]], "Ge": [[9.02, 9.63, 6.41], [7.35, 8.27, 2.01], [4.83, 2.63, 0.5], [2.73, 2.68, 6.29], [7.19, 0.01, 1.38], [10.06, 2.93, 6.7], [4.01, 8.0, 6.23], [4.76, 9.85, 3.15], [0.08, 0.43, 6.81], [6.71, 11.11, 5.75], [2.94, 4.78, 1.45], [6.72, 2.63, 5.51], [2.91, 2.1, 9.51], [9.8, 2.19, 1.7], [8.06, 6.79, 7.2], [8.72, 0.55, 4.23], [10.35, 5.65, 11.17], [0.42, 6.17, 1.98], [6.35, 4.66, 8.5], [7.45, 4.98, 0.72], [5.24, 6.66, 1.3], [3.39, 5.3, 7.28], [1.15, 9.33, 7.43], [10.89, 3.08, 4.04], [3.77, 5.35, 10.21], [9.9, 8.07, 10.21], [2.47, 0.16, 0.52], [5.64, 5.75, 5.28], [6.01, 3.75, 2.94], [4.75, 10.02, 0.09], [0.47, 2.8, 10.47], [3.2, 7.82, 3.17], [2.06, 8.2, 0.78], [5.33, 7.48, 8.61], [0.5, 6.21, 8.66], [3.37, 10.94, 5.15], [3.38, 1.64, 3.17], [7.43, 7.98, 4.59], [8.97, 5.16, 4.6], [10.76, 7.7, 5.25], [5.24, 2.04, 8.6], [7.91, 0.14, 8.76], [2.55, 5.62, 4.66], [9.92, 8.73, 1.41], [10.58, 11.08, 10.89], [0.21, 10.77, 3.9], [4.95, 10.66, 7.63], [3.06, 9.79, 9.28], [7.12, 7.86, 10.66]]}}, "density": {"method": "The volume that VASP's r²SCAN gave after the learned potential's quench.", "known_error": "Against 31 measured amorphous metals it was 3% high on average, and its root-mean-square error in a change was 9%.", "g_per_cm3": 7.39}}